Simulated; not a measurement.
{"formula": "Zr2FePdBi2", "space_group": "I-42d", "property": "electric field gradients and quadrupole couplings", "method": {"name": "r²SCAN", "program": "dft", "known_error": "In our tests on 74 crystals, 83 quadrupole couplings of various elements lay typically 10% from the measured ones, and within 25% four times in five, though small ones can be far off."}, "notes": ["The gradients are for atoms at rest. Vzz is the tensor's principal value of largest size. A coupling is the size of eQVzz/h, for the isotope's tabulated quadrupole moment Q (Stone, IAEA, INDC(NDS)-0833, 2021, and for Bi arXiv:2503.19488). The gradients are calculated with harder PAW data than usual, which can change the gradients at elements other than Bi by about a tenth.", "Spin–orbit coupling is left out, which can move the gradients at and beside Bi. In our tests it moved some heavy elements' by next to nothing, and Bi's in Bi₂Se₃ by over half.", "The remaining notes are on the crystal's structure and ground state.", "r²SCAN puts the magnetic metals Cr, Fe and Co too low in energy beside many of their compounds, so one that has been made can seem unstable, most of all where that element is among its competing phases."], "caution": "Some of these results are doubtful; see the notes after them.", "structure": {"cell": {"a": 6.357, "c": 12.594}, "sites": [["Zr", "8d", 0.2371, 0.25, 0.125], ["Fe", "4a", 0, 0, 0], ["Pd", "4b", 0, 0, 0.5], ["Bi", "8d", 0.7626, 0.25, 0.125]], "relaxed_in": "r²SCAN", "starting_structure": "a calculated one from the Open Quantum Materials Database"}, "values": {"sites": {"Zr": {"Vzz_1e21_V_per_m2": -2.58, "asymmetry": 0.81, "isotope": "91Zr", "quadrupole_coupling_size_MHz": 11.0, "highest_NQR_line_MHz": 3.0}, "Fe": {"Vzz_1e21_V_per_m2": 0.45, "asymmetry": 0.0}, "Pd": {"Vzz_1e21_V_per_m2": null}, "Bi": {"Vzz_1e21_V_per_m2": -8.25, "asymmetry": 0.86, "Vzz_axis": "at 35° to its shortest bond (to Fe)", "isotope": "209Bi", "quadrupole_coupling_size_MHz": 84.2, "highest_NQR_line_MHz": 13.2}}}, "ground_state": {"method": "r²SCAN", "program": "dft", "energy_above_hull_meV_per_atom": 54, "magnetic_order": "none"}, "notes_on_the_results": {"notes": ["In 10²¹ V/m², Vzz comes out as −0.27 (asymmetry 0.00) at Pd. That isn't given as a value, since it's what is left of large parts that cancel, on which our codes have disagreed.", "By Löwdin's projections, Bi's p orbital along the axis of Vzz holds 1.24 electrons, and the two across it 1.24 each on average. These counts move charge from anions to cations, so they compare only between sites with like neighbours, and to about 0.03 electron. In our tests an imbalance of under 0.2 electron followed the gradient poorly.", "Where the asymmetry is near 1, Vzz's sign and axis say little.", "The remaining notes are on the crystal's structure and ground state.", "Spin–orbit coupling narrows the gap in r²SCAN little, if at all. In our tests on such compounds of Pb, Bi or Po, that gap was typically 20 to 30% narrower than HSE06's, which may itself be too wide."]}, "run_times": {"this_property": ["r²SCAN single point with electric field gradients (12 atoms, 147 k-points, 800 eV cutoff): 64 s on 4 vCPUs (AMD EPYC).", "r²SCAN single point (12 atoms, 147 k-points): 26 s on 4 vCPUs (AMD EPYC).", "Together these used 6.0 vCPU-minutes."]}}